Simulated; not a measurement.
{"material": "amorphous B₂O₃ on monolayer WS₂", "family": "amorphous insulators on monolayer channels", "design": {"channel": "WS2", "host": "B", "guest": null, "share": 0.4, "nitrogen": 0}, "what": "one periodic stack of amorphous B₂O₃ and monolayer WS₂, with two interfaces", "formula": "W12B58H8O91S24", "method": "A stack is periodic, with one perfect trigonal prismatic sheet of 12 formula units between the two faces of a film of the insulator. The film was melted and quenched alone by the learned potential PET-MAD, with every mass set to 25 u, and four hydrogens on each face, which extra anions balance (two H₂O in an oxide). Restraints kept it within 21 Å, the anions apart, and each hydrogen on an anion near its face. That potential, with D3's dispersion, laid the sheet on the film and set the stack's height. Then r²SCAN+rVV10 relaxed its atoms for up to about eight steps at Γ, and r²SCAN at one other k-point lined up the sheet and the film's middle by the potentials at their atoms. The insulator's edges are medians over 6 cells of the glass alone, which PET-MAD quenched and r²SCAN relaxed. They are from PBE0 with 1/ε∞ of exact exchange, in one snapshot of PET-MAD's zero-point and 300 K vibrations. The sheet is cut from the 2H crystal, as r²SCAN+rVV10 relaxes that. Its edges are the free sheet's in HSE06, each moved as spin–orbit coupling moves r²SCAN's. The code is our DFT code, but for the crystal, the spin–orbit shifts and the glass's ε∞, which are VASP's. VASP is version 6.6.1, in our patched build r9 for the channel, and its unpatched build for the permittivity. Stacks and cells of the glass are tested by their structures, with limits of our own, and those that fail are left out of the means. A stack fails if its film flew apart in the melt, if its film is polarised, if it holds a molecule of N₂, or if it partly crystallised. A cell of the glass fails for either of the last two reasons, and also counts as partly crystallised if neighbouring cations' bond-order vectors q₆ overlap by over 0.5 on average. One with a bond between two anions is also run in r²SCAN on 2×2×2 k-points, and fails unless it has a gap of at least 0.5 eV there. Any that fail several tests are counted under only one. The method's own check against measurements was made without these tests. A film counts as polarised if its ions' formal charges, such as −2 for O, add up to a dipole of over 15 e Å, or if its potential varies by over 1 eV with depth. That potential is r²SCAN's at the atoms, less the bulk glass's, averaged over each of six layers 3 Å deep, and without the part that the two surfaces share in the median of this design's films. In 2 of the 6 cells of the glass that count, the relaxation stopped with a force of over 0.1 eV/Å left. The largest is 0.24 eV/Å. In 1 of the 6 cells of the glass that count, the conduction edge passes over a different number of empty levels in the snapshot than at rest, so its shift with the vibrations is partly a change of level.", "check_against_measurements": {"summary": "This method failed its check, against 20 barriers for holes by photoemission on MoS₂ and WS₂ of one or more layers. A change of insulator was 1.31 eV off (root mean square), where 0.5 was allowed and predicting no change gives 1.28. The values were 1.0 eV off, and the worst, one each of TiO₂ and ZnO, 2.5 eV. Three changes of channel on silica were 0.95 eV off, against 0.57. Six conduction edges by internal photoemission were from 0.4 eV too low to 1.4 eV too high. These figures are from before hydrogen was tethered to the anions in the melt. The channel's gap, which the barrier for electrons subtracts, is unchecked, as are the density, the permittivity and the bonds.", "properties": {}}, "caveats": ["A stack has a gap if r²SCAN gives it over 0.3 eV at its one k-point. The others are averaged in, and the mean is unsound if they are the majority.", "By our own rule, a cell is partly crystallised if its cations' strongest Bragg peak is over half a perfect crystal's. Glassy ones have 0.15 to 0.4 of it, and some lie between.", "The hybrid's gaps of these glasses can miss those of real films by about 2 eV either way. Silica's is 9.9 eV against a measured 8.9 (Afanas'ev and Stesmans, 2000).", "The quick quench leaves defects in some films, such as molecules of water, or silicon with under four anions."], "caution": "Some of these results are doubtful; see the notes after them.", "this_stack": {"electron_barrier_ev": 3.369, "hole_barrier_ev": 4.924, "r2scan_gap_at_one_k_point_ev": 2.494}, "mean_of_all_stacks": {"electron_barrier_ev": 3.292, "hole_barrier_ev": 5.002, "percent_with_a_gap": 100.0}, "stacks_in_the_mean": "9 of 16", "partly_crystallised": false, "strongest_bragg_peak_of_the_cations": 0.114, "closest_pair_across_without_hydrogen": {"atoms": "S–O", "angstrom": 3.06}, "hydrogens_on_no_anion": 0, "oxygens_with_two_or_more_hydrogens": 1, "quench_ps": 14.7, "structure_from_learned_potential": {"lattice_angstrom": [[10.97, 0.0, 0.0], [-5.485, 9.5, 0.0], [0.0, 0.0, 28.758]], "sites_fractional": [["W", 0.1838, 0.6791, 0.0562], ["S", 0.8514, 0.3454, 0.0024], ["S", 0.8505, 0.3462, 0.1107], ["W", 0.3506, 0.0122, 0.056], ["S", 0.017, 0.6783, 0.0017], ["S", 0.0168, 0.6796, 0.1105], ["W", 0.185, 0.1795, 0.0565], ["S", 0.8502, 0.8463, 0.0019], ["S", 0.8514, 0.8456, 0.1103], ["W", 0.3508, 0.5128, 0.0564], ["S", 0.018, 0.1788, 0.003], ["S", 0.0186, 0.1808, 0.1108], ["W", 0.5173, 0.8458, 0.0565], ["S", 0.1838, 0.5119, 0.0019], ["S", 0.1847, 0.5134, 0.1108], ["W", 0.5172, 0.3456, 0.0561], ["S", 0.1842, 0.0132, 0.0016], ["S", 0.1839, 0.0125, 0.1101], ["W", 0.6842, 0.6792, 0.0563], ["S", 0.3502, 0.3461, 0.0018], ["S", 0.3514, 0.3468, 0.1105], ["W", 0.8514, 0.0124, 0.0568], ["S", 0.5175, 0.6796, 0.0021], ["S", 0.5176, 0.6793, 0.1107], ["W", 0.6839, 0.1792, 0.0564], ["S", 0.3514, 0.8455, 0.0017], ["S", 0.3504, 0.8462, 0.1106], ["W", 0.8503, 0.5124, 0.0563], ["S", 0.5179, 0.1789, 0.0017], ["S", 0.5166, 0.179, 0.1106], ["W", 0.0174, 0.8456, 0.0558], ["S", 0.6839, 0.5126, 0.0018], ["S", 0.6833, 0.5128, 0.1106], ["W", 0.018, 0.3467, 0.0566], ["S", 0.6852, 0.0127, 0.0025], ["S", 0.6844, 0.0127, 0.1108], ["O", 0.0166, 0.301, 0.8196], ["O", 0.3391, 0.2873, 0.5055], ["B", 0.7214, 0.0699, 0.7414], ["B", 0.4925, 0.5719, 0.3562], ["O", 0.4266, 0.8715, 0.8442], ["O", 0.778, 0.8403, 0.2836], ["B", 0.7889, 0.4701, 0.3073], ["B", 0.5772, 0.879, 0.6926], ["B", 0.3154, 0.3134, 0.8157], ["B", 0.9752, 0.9195, 0.7548], ["B", 0.7567, 0.3787, 0.6324], ["O", 0.8984, 0.4504, 0.6222], ["O", 0.3253, 0.7209, 0.226], ["B", 0.9256, 0.6653, 0.7521], ["O", 0.8412, 0.9356, 0.4322], ["O", 0.4476, 0.649, 0.7522], ["O", 0.2361, 0.8954, 0.7154], ["O", 0.1155, 0.7346, 0.2247], ["O", 0.6078, 0.0065, 0.7116], ["O", 0.063, 0.3088, 0.6871], ["O", 0.5879, 0.8195, 0.878], ["B", 0.8958, 0.776, 0.6253], ["O", 0.2281, 0.5803, 0.5619], ["B", 0.5307, 0.3452, 0.5955], ["O", 0.0867, 0.6685, 0.5943], ["O", 0.5619, 0.8862, 0.2154], ["O", 0.9422, 0.4058, 0.4084], ["B", 0.8464, 0.8799, 0.5569], ["B", 0.7213, 0.8487, 0.4089], ["B", 0.0699, 0.9448, 0.3343], ["O", 0.4042, 0.9571, 0.2469], ["O", 0.9777, 0.2273, 0.9079], ["B", 0.9642, 0.5925, 0.6173], ["O", 0.4774, 0.7282, 0.5645], ["O", 0.9084, 0.7778, 0.76], ["O", 0.4747, 0.2117, 0.6989], ["O", 0.7682, 0.9241, 0.5814], ["B", 0.0548, 0.3516, 0.4935], ["O", 0.8996, 0.0779, 0.6652], ["O", 0.4198, 0.2437, 0.6198], ["O", 0.7172, 0.8101, 0.8143], ["O", 0.9076, 0.9879, 0.7709], ["B", 0.6142, 0.2731, 0.7072], ["O", 0.3673, 0.7288, 0.4409], ["O", 0.1245, 0.5428, 0.2605], ["O", 0.7056, 0.0054, 0.7842], ["O", 0.6844, 0.8551, 0.6807], ["B", 0.914, 0.4177, 0.3632], ["O", 0.1041, 0.0651, 0.3095], ["O", 0.6676, 0.3802, 0.6001], ["B", 0.4598, 0.8289, 0.587], ["B", 0.7833, 0.4067, 0.766], ["O", 0.6184, 0.0435, 0.891], ["B", 0.0602, 0.821, 0.2289], ["B", 0.4622, 0.7054, 0.4187], ["O", 0.5846, 0.5252, 0.3709], ["O", 0.5384, 0.195, 0.8572], ["B", 0.1943, 0.9905, 0.7061], ["O", 0.8933, 0.8014, 0.5789], ["B", 0.7048, 0.0041, 0.5802], ["O", 0.717, 0.8385, 0.3611], ["O", 0.509, 0.2176, 0.2605], ["O", 0.281, 0.2359, 0.3594], ["O", 0.8756, 0.9036, 0.5108], ["B", 0.406, 0.4043, 0.5332], ["B", 0.5965, 0.7468, 0.8402], ["O", 0.2121, 0.2479, 0.4347], ["O", 0.0999, 0.0041, 0.7335], ["O", 0.2719, 0.7907, 0.7824], ["O", 0.211, 0.2789, 0.8472], ["B", 0.3562, 0.8995, 0.8111], ["O", 0.7944, 0.4193, 0.3504], ["B", 0.4305, 0.855, 0.2288], ["O", 0.3351, 0.4444, 0.218], ["B", 0.2501, 0.181, 0.4035], ["B", 0.065, 0.5026, 0.4294], ["B", 0.2407, 0.9518, 0.391], ["O", 0.806, 0.536, 0.753], ["O", 0.9831, 0.0359, 0.2089], ["B", 0.2127, 0.6828, 0.5842], ["B", 0.2235, 0.269, 0.4814], ["B", 0.4283, 0.5586, 0.7877], ["O", 0.7686, 0.1376, 0.5631], ["O", 0.4185, 0.6166, 0.3808], ["O", 0.2569, 0.5375, 0.6958], ["O", 0.7279, 0.7502, 0.2073], ["O", 0.13, 0.6388, 0.4133], ["B", 0.2148, 0.1995, 0.3177], ["B", 0.3609, 0.605, 0.5511], ["O", 0.394, 0.2508, 0.8145], ["O", 0.2487, 0.0775, 0.6686], ["O", 0.8477, 0.183, 0.7291], ["B", 0.12, 0.0669, 0.2134], ["B", 0.3785, 0.6482, 0.7121], ["O", 0.8705, 0.3878, 0.7952], ["O", 0.9277, 0.7709, 0.2443], ["B", 0.2638, 0.7463, 0.4208], ["O", 0.927, 0.3131, 0.5125], ["O", 0.9066, 0.6635, 0.6394], ["B", 0.1344, 0.3499, 0.8468], ["B", 0.8386, 0.1747, 0.5219], ["O", 0.7532, 0.2843, 0.8966], ["O", 0.1717, 0.9159, 0.3492], ["B", 0.9876, 0.3758, 0.7883], ["B", 0.8127, 0.847, 0.3292], ["B", 0.7784, 0.9341, 0.7909], ["B", 0.1867, 0.7909, 0.7477], ["O", 0.6903, 0.5059, 0.2961], ["B", 0.0069, 0.4888, 0.2877], ["O", 0.255, 0.0639, 0.4163], ["O", 0.4922, 0.6136, 0.8301], ["B", 0.5428, 0.9143, 0.8708], ["O", 0.357, 0.0239, 0.8068], ["O", 0.3011, 0.8801, 0.4085], ["B", 0.4573, 0.092, 0.2527], ["B", 0.8421, 0.9719, 0.4782], ["O", 0.2285, 0.2014, 0.2094], ["O", 0.7177, 0.3151, 0.6745], ["O", 0.8903, 0.495, 0.2747], ["B", 0.8226, 0.934, 0.6668], ["O", 0.8898, 0.86, 0.6588], ["B", 0.1844, 0.667, 0.237], ["O", 0.1166, 0.2736, 0.5043], ["B", 0.936, 0.1903, 0.6937], ["O", 0.2543, 0.3016, 0.2853], ["O", 0.1893, 0.4809, 0.8659], ["B", 0.6319, 0.1712, 0.8804], ["O", 0.3291, 0.8093, 0.5952], ["O", 0.0537, 0.678, 0.7456], ["O", 0.8145, 0.0766, 0.4881], ["O", 0.6583, 0.2907, 0.7528], ["O", 0.4417, 0.7707, 0.6868], ["O", 0.1204, 0.4664, 0.4652], ["O", 0.5988, 0.7754, 0.4336], ["O", 0.3747, 0.5085, 0.5261], ["O", 0.3459, 0.4177, 0.7828], ["B", 0.4291, 0.1538, 0.8268], ["O", 0.1491, 0.9602, 0.2183], ["O", 0.0118, 0.434, 0.3299], ["O", 0.503, 0.5635, 0.3079], ["O", 0.5072, 0.423, 0.5638], ["O", 0.574, 0.9543, 0.599], ["O", 0.9341, 0.8508, 0.3439], ["B", 0.2736, 0.3161, 0.2382], ["O", 0.0822, 0.4479, 0.7537], ["B", 0.5996, 0.5226, 0.3225], ["B", 0.3851, 0.1773, 0.6616], ["B", 0.1333, 0.4288, 0.7133], ["B", 0.8142, 0.7918, 0.2447], ["H", 0.3668, 0.5185, 0.241], ["H", 0.6517, 0.7697, 0.2111], ["H", 0.9781, 0.1192, 0.2022], ["H", 0.6348, 0.9808, 0.222], ["H", 0.927, 0.1301, 0.8986], ["H", 0.282, 0.5156, 0.8787], ["H", 0.7658, 0.3718, 0.8847], ["H", 0.9103, 0.2591, 0.9029]]}, "structure_after_r2scan": {"lattice_angstrom": [[10.97, 0.0, 0.0], [-5.485, 9.5, 0.0], [0.0, 0.0, 28.758]], "sites_fractional": [["W", 0.2432, 0.6771, 0.0512], ["S", 0.9103, 0.3452, 0.9971], ["S", 0.9103, 0.3444, 0.1061], ["W", 0.4102, 0.0107, 0.0512], ["S", 0.0765, 0.6771, 0.9967], ["S", 0.077, 0.6782, 0.1059], ["W", 0.2445, 0.1778, 0.0513], ["S", 0.91, 0.8442, 0.9966], ["S", 0.9107, 0.8441, 0.1057], ["W", 0.4101, 0.5106, 0.0513], ["S", 0.0782, 0.1776, 0.9971], ["S", 0.077, 0.1781, 0.1055], ["W", 0.5766, 0.8436, 0.0513], ["S", 0.2435, 0.5107, 0.9965], ["S", 0.2435, 0.511, 0.1059], ["W", 0.577, 0.3445, 0.0514], ["S", 0.244, 0.0112, 0.9965], ["S", 0.2437, 0.0107, 0.1056], ["W", 0.7435, 0.6774, 0.0513], ["S", 0.4106, 0.3444, 0.9966], ["S", 0.4106, 0.3443, 0.1058], ["W", 0.9104, 0.0106, 0.0513], ["S", 0.5767, 0.6772, 0.9967], ["S", 0.5765, 0.6767, 0.1059], ["W", 0.7437, 0.1778, 0.0514], ["S", 0.4099, 0.8436, 0.9967], ["S", 0.4097, 0.8438, 0.1057], ["W", 0.9099, 0.5111, 0.0516], ["S", 0.5768, 0.1778, 0.997], ["S", 0.5766, 0.1774, 0.106], ["W", 0.077, 0.8444, 0.051], ["S", 0.7436, 0.5109, 0.9968], ["S", 0.7433, 0.5112, 0.1062], ["W", 0.0769, 0.3446, 0.0512], ["S", 0.7436, 0.0109, 0.9968], ["S", 0.7436, 0.0106, 0.1059], ["O", 0.961, 0.2702, 0.8247], ["O", 0.3655, 0.3633, 0.4991], ["B", 0.6695, 0.0451, 0.7517], ["B", 0.5219, 0.62, 0.3359], ["O", 0.3926, 0.856, 0.844], ["O", 0.7949, 0.8133, 0.2792], ["B", 0.7821, 0.4613, 0.3093], ["B", 0.5061, 0.8644, 0.7015], ["B", 0.2639, 0.2941, 0.8288], ["B", 0.9305, 0.8917, 0.7497], ["B", 0.7332, 0.3902, 0.6394], ["O", 0.8772, 0.4731, 0.6348], ["O", 0.3416, 0.6925, 0.236], ["B", 0.9162, 0.6549, 0.7449], ["O", 0.8614, 0.9403, 0.4303], ["O", 0.3905, 0.6234, 0.761], ["O", 0.2288, 0.9265, 0.7192], ["O", 0.1585, 0.7423, 0.2306], ["O", 0.5472, 0.9871, 0.7257], ["O", 0.9978, 0.2939, 0.692], ["O", 0.5558, 0.8101, 0.8799], ["B", 0.8447, 0.78, 0.6302], ["O", 0.1867, 0.5898, 0.5889], ["B", 0.5127, 0.367, 0.6001], ["O", 0.0753, 0.707, 0.6236], ["O", 0.5674, 0.8273, 0.2057], ["O", 0.9472, 0.4935, 0.421], ["B", 0.8207, 0.8803, 0.556], ["B", 0.7525, 0.8804, 0.4], ["B", 0.1034, 0.9601, 0.3365], ["O", 0.4526, 0.9459, 0.2331], ["O", 0.9596, 0.2173, 0.9058], ["B", 0.9388, 0.6156, 0.6341], ["O", 0.4306, 0.7276, 0.5698], ["O", 0.8843, 0.7543, 0.7596], ["O", 0.4443, 0.2195, 0.6987], ["O", 0.7285, 0.918, 0.574], ["B", 0.0643, 0.3775, 0.488], ["O", 0.8216, 0.0711, 0.6662], ["O", 0.3986, 0.252, 0.6188], ["O", 0.6785, 0.7777, 0.8182], ["O", 0.8546, 0.9499, 0.7672], ["B", 0.5817, 0.267, 0.7076], ["O", 0.3749, 0.7272, 0.4238], ["O", 0.1255, 0.5351, 0.2697], ["O", 0.6644, 0.9738, 0.7918], ["O", 0.6036, 0.8476, 0.6769], ["B", 0.9255, 0.4892, 0.3746], ["O", 0.137, 0.0789, 0.3113], ["O", 0.6508, 0.4126, 0.6093], ["B", 0.4318, 0.8448, 0.5875], ["B", 0.7548, 0.3949, 0.7665], ["O", 0.5675, 0.0237, 0.8969], ["B", 0.0824, 0.8095, 0.2291], ["B", 0.4888, 0.7485, 0.3989], ["O", 0.6077, 0.5732, 0.3565], ["O", 0.5257, 0.1985, 0.8597], ["B", 0.163, 0.9955, 0.7031], ["O", 0.8626, 0.8063, 0.5833], ["B", 0.6798, 0.0101, 0.5699], ["O", 0.7679, 0.8794, 0.3529], ["O", 0.4181, 0.1219, 0.2789], ["O", 0.3376, 0.2648, 0.3503], ["O", 0.8672, 0.9044, 0.5111], ["B", 0.3843, 0.431, 0.5407], ["B", 0.5577, 0.7263, 0.8447], ["O", 0.2776, 0.3126, 0.4227], ["O", 0.0429, 0.9798, 0.723], ["O", 0.2319, 0.7968, 0.785], ["O", 0.1533, 0.2484, 0.8579], ["B", 0.3206, 0.8973, 0.8158], ["O", 0.7977, 0.4598, 0.3566], ["B", 0.451, 0.8203, 0.2249], ["O", 0.3561, 0.4304, 0.2063], ["B", 0.3108, 0.2314, 0.3962], ["B", 0.0765, 0.5719, 0.4419], ["B", 0.2896, 0.9967, 0.3952], ["O", 0.8079, 0.5194, 0.7439], ["O", 0.9872, 0.0151, 0.2093], ["B", 0.19, 0.7076, 0.6065], ["B", 0.2576, 0.3261, 0.4685], ["B", 0.3737, 0.5342, 0.7971], ["O", 0.7592, 0.1433, 0.5532], ["O", 0.4634, 0.6896, 0.3549], ["O", 0.2032, 0.5132, 0.7035], ["O", 0.7435, 0.7116, 0.2041], ["O", 0.1536, 0.7126, 0.4319], ["B", 0.2574, 0.2104, 0.3114], ["B", 0.307, 0.6004, 0.5707], ["O", 0.3575, 0.2476, 0.832], ["O", 0.2196, 0.0875, 0.6668], ["O", 0.7924, 0.1601, 0.7382], ["B", 0.1259, 0.051, 0.2101], ["B", 0.3179, 0.6256, 0.7226], ["O", 0.8213, 0.3697, 0.8026], ["O", 0.9463, 0.744, 0.2417], ["B", 0.2943, 0.789, 0.4227], ["O", 0.9383, 0.3224, 0.5101], ["O", 0.8615, 0.6757, 0.649], ["B", 0.064, 0.3096, 0.8601], ["B", 0.8451, 0.1832, 0.5156], ["O", 0.7413, 0.2581, 0.8947], ["O", 0.1998, 0.9367, 0.3587], ["B", 0.9381, 0.3535, 0.7961], ["B", 0.8477, 0.8521, 0.3228], ["B", 0.7357, 0.8995, 0.7936], ["B", 0.171, 0.807, 0.7452], ["O", 0.6715, 0.4689, 0.2903], ["B", 0.0124, 0.5023, 0.2976], ["O", 0.3146, 0.1195, 0.4156], ["O", 0.448, 0.594, 0.8374], ["B", 0.5035, 0.8988, 0.8735], ["O", 0.322, 0.0222, 0.8176], ["O", 0.3553, 0.9291, 0.413], ["B", 0.4282, 0.0327, 0.2563], ["B", 0.8514, 0.9776, 0.4754], ["O", 0.2314, 0.1845, 0.202], ["O", 0.6823, 0.2932, 0.6743], ["O", 0.8816, 0.4626, 0.2799], ["B", 0.745, 0.9274, 0.667], ["O", 0.8112, 0.853, 0.6602], ["B", 0.2041, 0.6553, 0.2454], ["O", 0.1277, 0.2992, 0.4829], ["B", 0.8702, 0.1767, 0.6986], ["O", 0.2852, 0.3001, 0.2756], ["O", 0.1251, 0.4525, 0.872], ["B", 0.6064, 0.1572, 0.8828], ["O", 0.3127, 0.8357, 0.6057], ["O", 0.0481, 0.6891, 0.7316], ["O", 0.8325, 0.0895, 0.4817], ["O", 0.6239, 0.2887, 0.7532], ["O", 0.3705, 0.7542, 0.7007], ["O", 0.1275, 0.5134, 0.472], ["O", 0.6188, 0.8231, 0.4183], ["O", 0.2999, 0.4848, 0.5516], ["O", 0.2886, 0.3935, 0.7944], ["B", 0.4003, 0.1531, 0.8369], ["O", 0.1597, 0.9475, 0.2159], ["O", 0.0339, 0.5127, 0.3448], ["O", 0.5146, 0.5714, 0.2904], ["O", 0.49, 0.4466, 0.569], ["O", 0.5491, 0.9741, 0.5859], ["O", 0.9676, 0.8542, 0.3375], ["B", 0.291, 0.3044, 0.2282], ["O", 0.0297, 0.429, 0.7612], ["B", 0.6016, 0.5257, 0.3108], ["B", 0.3578, 0.1852, 0.6607], ["B", 0.0756, 0.4096, 0.7198], ["B", 0.831, 0.762, 0.2408], ["H", 0.3982, 0.5054, 0.2291], ["H", 0.6632, 0.7254, 0.2067], ["H", 0.9758, 0.0945, 0.2021], ["H", 0.6394, 0.9209, 0.1972], ["H", 0.9349, 0.1197, 0.9037], ["H", 0.2118, 0.4885, 0.889], ["H", 0.7729, 0.3431, 0.8767], ["H", 0.8715, 0.2216, 0.9025]]}, "definitions": "The barrier for holes is the channel's valence edge less the insulator's, and that for electrons is the insulator's conduction edge less the channel's. By our own rule, the glass's valence edge passes over one filled level for every 20 anions, which in oxides usually puts it 0.2 to 0.7 eV under the highest, and with nitrogen can put it further. Its conduction edge passes over up to as many empty levels that are spread over fewer than ten atoms.", "notes_on_the_results": {"caveats": ["The barriers rest on the dipoles of the film's faces, which the potential and the assumed amount of hydrogen set, and the standard errors leave that out. The potential feels no long-range field, and nothing keeps a film unpolarised. So a stack's barriers are for the film's middle, between faces whose own can differ by up to 1 eV in the stacks that count. An insulator that is grown on a sheet may meet it quite differently, and its screening of the sheet's gap isn't included."]}, "run_times": ["r²SCAN and HSE06 on the channel in our DFT code, 2 runs (3 to 12 atoms): 22 to 28 s each on 16 vCPUs (AMD EPYC, Intel Xeon).", "melt, quench and vibrations of the glass with PET-MAD, 6 runs (130 atoms): 1,594 to 1,760 s each on 4 vCPUs (Intel Xeon).", "r²SCAN relaxation of the glass in our DFT code, 6 runs (130 atoms): 505 to 1,236 s each on 16 vCPUs (AMD EPYC, Intel Xeon).", "levels of the glass in our DFT code, once with HSE06 and twice with dielectric-dependent PBE0, 6 runs (130 atoms): 222 to 370 s each on 16 vCPUs (AMD EPYC, Intel Xeon).", "melt and quench of the film with PET-MAD, 16 runs (157 atoms): 2,784 to 7,481 s each on 4 vCPUs (AMD EPYC).", "relaxation of the sheet on the film with PET-MAD and D3, 16 runs (193 atoms): 373 to 783 s each on 4 vCPUs (AMD EPYC, Intel Xeon).", "r²SCAN+rVV10 relaxation of the stack in our DFT code, 16 runs (193 atoms): 59 to 143 s each on 16 vCPUs (AMD EPYC, Intel Xeon)."]}